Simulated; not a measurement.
{"formula": "Ba3Mg2Ag4", "space_group": "C2/m", "property": "plasma frequency and Fermi velocity", "method": {"name": "r²SCAN", "program": "The DFT code and BoltzTraP2 26.3.1", "known_error": "In our tests on 28 metals, its plasma frequencies missed the measured ones by 13% in the median and were mostly too high, most of all in the magnets Fe and FeSn, at 1.7 and 2.6 times the measured."}, "notes": ["BoltzTraP2 interpolated the bands from 4606 irreducible k-points. The sums over the Fermi surface are at 300 K, without spin–orbit coupling. The plasma frequency is Drude's, unscreened. All electrons are taken to have one mean free path λ, which isn't calculated. Correlations that make electrons heavier are left out."], "structure": {"cell": {"a": 12.591, "b": 4.879, "c": 9.642, "beta": 110.61}, "sites": [["Ba", "2a", 0, 0, 0], ["Ba", "4i", 0.3717, 0, 0.3023], ["Mg", "4i", 0.322, 0, 0.6511], ["Ag", "4i", 0.0921, 0, 0.4255], ["Ag", "4i", 0.2753, 0, 0.9303]], "relaxed_in": "r²SCAN", "starting_structure": "a calculated one from the Alexandria database"}, "values": {"plasma_frequency_eV": 3.27, "rms_fermi_velocity_1e5_m_per_s": 4.14, "resistivity_times_mean_free_path_1e-16_ohm_m2": 20.9, "lowest_plasma_frequency_eV": 2.59, "highest_plasma_frequency_eV": 3.75, "resistivity_times_mean_free_path_along_best_axis_1e-16_ohm_m2": 17.3, "resistivity_times_mean_free_path_along_worst_axis_1e-16_ohm_m2": 30.7}, "ground_state": {"method": "r²SCAN", "program": "dft", "energy_above_hull_meV_per_atom": 34, "magnetic_order": "none"}, "notes_on_the_results": {"notes": ["The plasma frequency is 3.75 eV along b, 3.36 at 2° from [10−1] and 2.59 at 14° from [101], with a root mean square of 3.27. On their own k-mesh, these sums have 0.74 states per eV and atom at the Fermi level.", "The resistivity times λ is 17.3 × 10⁻¹⁶ Ω m² along b, 18.9 at 2° from [10−1] and 30.7 at 14° from [101], with a harmonic mean of 20.9."]}, "run_times": {"this_property": ["r²SCAN single point with band energies, 13 runs (9 atoms, 192 k-points): from 11 s (bands at 82 k-points) to 40 s (bands at 1,152 k-points) on 16 vCPUs (AMD EPYC), summing to 5.9 min.", "BoltzTraP2, band interpolation and Boltzmann transport, 4 runs (9 atoms, 5 bands): from 4 s (82 irreducible k-points) to 11 s (1,602 irreducible k-points) on 4 vCPUs (AMD EPYC), summing to 24 s.", "BoltzTraP2, band interpolation and Boltzmann transport (9 atoms, 5 bands, 4,606 irreducible k-points): 67 s on 32 vCPUs (AMD EPYC).", "Together these used 2.2 vCPU-hours."]}}